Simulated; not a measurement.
{"formula": "CuSiO3·H2O", "space_group": "R-3", "property": "the elastic constants, and the bulk, shear and Young's moduli", "method": {"name": "small strains, starting from the crystal as relaxed in BEEF-vdW", "program": "VASP 6.6.1", "run_in": "BEEF-vdW", "as_run": ["VASP strained the relaxed crystal, in BEEF-vdW."], "in_general": "The cell is strained slightly along each independent direction, its atoms are relaxed, and the elastic constants are read from the stresses, in the ground state's own method and magnetic order. The moduli are Hill's means for a dense polycrystal at 0 K. They say how a perfect crystal gives at first, and nothing of when it yields or breaks. Our DFT code, VASP or ABINIT gives the forces and stresses, and our own scripts fit the constants to them. Outside our DFT code they also relax the atoms, and they correct VASP's stress for its cutoff."}, "notes": ["VASP strained the relaxed crystal, in BEEF-vdW."], "structure": {"cell": {"a": 14.822, "c": 7.913}, "sites": [["Cu", "18f", 0.0062, 0.4063, 0.4376], ["H", "18f", 0.0261, 0.1482, 0.9499], ["H", "18f", 0.0604, 0.8923, 0.1939], ["Si", "18f", 0.043, 0.8254, 0.5409], ["O", "18f", 0.021, 0.7213, 0.435], ["O", "18f", 0.0441, 0.8659, 0.079], ["O", "18f", 0.0648, 0.5588, 0.381], ["O", "18f", 0.07, 0.1805, 0.4208]], "relaxed_in": "BEEF-vdW", "starting_structure": "a measured one from the Crystallography Open Database"}, "values": {"bulk_modulus_in_GPa": 85, "shear_modulus_in_GPa": 37, "Young's_modulus_in_GPa": 97}, "notes_on_the_results": {"notes": ["Elastic constants in GPa (atoms relaxed under strains of about 1%, x along a and y in the plane of a and b, averaged over magnetic domains): C₁₁ = 135, C₁₂ = 62.9, C₁₃ = 55.1, C₃₃ = 145, C₄₄ = 38.1, C₁₄ = 8.5, C₁₅ = 5.9.", "A polycrystal, by Hill's mean: bulk modulus 84.6 GPa, shear modulus 37.2 GPa, Young's modulus 97.3 GPa, Poisson's ratio 0.31."]}, "run_times": {"this_calculation": ["The learned potential PET-OMat, finite-difference Hessian to precondition DFT's relaxation, 13 runs (48 atoms): 23 to 45 s each on 4 vCPUs, summing to 8.0 min.", "VASP, BEEF-vdW relaxation in a fixed cell for the elastic constants, 13 runs (48 atoms, 120 k-points, spin-polarised): from 1.8 h (4 steps) to 9.3 h (10 steps) on 32 vCPUs, summing to 72 h.", "VASP, BEEF-vdW single point for the elastic constants (48 atoms, 120 k-points, spin-polarised): 51 min on 32 vCPUs (AMD EPYC).", "Together these used 2333 vCPU-hours."]}}